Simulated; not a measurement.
{"formula": "Pu(BH4)2", "space_group": "R-3m", "property": "orbital make-up of the electronic states", "method": {"name": "r²SCAN, with Löwdin's projections of the states", "program": "our DFT code", "known_error": "In our tests on 61 crystals, our DFT code and VASP agreed within 0.05 eV on a centre and 1 point on a share nine times in ten, but another choice of orbitals often changes a share by 10 to 60% of itself, and typically moves a centre by 0.1 eV, or by 0.3 for an early metal's d and 0.7 for a metal's p."}, "notes": ["Our DFT code projects the states on free atoms' orbitals, made orthogonal by Löwdin's method, and our own script averages over energy, so counts and shares are approximate.", "A shell's centre is the mean energy of the middle 80% of its filled states, over all its element's atoms, and its marks are the means around their 10% and 90% points. Its count includes its share of the bonds, so a formally empty shell has one too.", "Energies are from the Fermi level, and states are counted down to −12 eV, or −17 for Pu 6d and B 2p. A shell may have gaps between its marks, so its centre is a mean and needn't be a level. Weight in a distant band can pull a mark far out, and the centre too.", "In reality the 5f states of Pu are much changed by spin–orbit coupling and by correlation, which are left out, so their figures are only a rough guide.", "Densities of states are of both spins, and are converged to about 5%, except beside narrow peaks and in dips. Those at the Fermi level are averaged over about 0.1 eV, so beside a steep edge they take in its tail.", "The rest of the states lies in shells that aren't named, such as most elements' outer s, or in no orbital, as between the atoms. Most metals' empty p shells aren't projected on, so their neighbours' counts and shares take in part of that weight.", "The d shell of Pu is wide enough to take in part of the neighbours' states, so its weight in the filled states and at the Fermi level can be too high.", "The remaining notes are on the crystal's structure and ground state.", "A partly filled 5f shell has several states in r²SCAN, and a calculation can end in one that is up to 0.1 eV per atom above the lowest, with another gap and another ranking of the magnetic orders. In our tests, r²SCAN's volumes for metals with moments on plutonium ran from 6% too small to 10% too large.", "The ground state's moments on plutonium are the spins alone, without the orbital moments that spin–orbit coupling brings. The real moments on plutonium, and their order, may be quite different, and in many such metals they vanish.", "DFT can miss strong correlation in the 5f bands of plutonium, so the real states at the Fermi level may be quite different.", "r²SCAN can give a metal moments that are too large, or that the real one lacks, and can choose the wrong order."], "caution": "The crystal's structure or ground state is in some doubt; see the notes after the results.", "structure": {"cell": {"a": 4.56, "c": 15.386}, "sites": [["Pu", "3a", 0, 0, 0], ["B", "6c", 0, 0, 0.2344], ["H", "6c", 0, 0, 0.1562], ["H", "18h", 0.1481, 0.8519, 0.2597]], "relaxed_in": "r²SCAN", "starting_structure": "a calculated one from the Alexandria database"}, "values": {"filled_shells": {"Pu 6d": {"electrons_per_atom": 1.3, "centre_eV": -7.64, "lower_mark_eV": -11.7, "upper_mark_eV": -3.7}, "Pu 5f": {"electrons_per_atom": 5.9, "centre_eV": -0.71, "lower_mark_eV": -1.5, "upper_mark_eV": -0.2}, "B 2p": {"electrons_per_atom": 2.6, "centre_eV": -6.47, "lower_mark_eV": -7.6, "upper_mark_eV": -5.5}, "H 1s": {"electrons_per_atom": 0.9, "centre_eV": -7.2, "lower_mark_eV": -11.5, "upper_mark_eV": -5.5}}, "states_at_the_fermi_level_per_eV_per_atom": 0.019, "mean_states_per_eV_per_atom_in_ranges_from_the_fermi_level": {"−1.5 to 0 eV": 0.36, "−0.3 to 0 eV": 0.35, "0 to 0.3 eV": 0.034, "0 to 1.5 eV": 0.2}, "shares_at_the_fermi_level_percent": {"Pu 5f": 75, "Pu 6d": 13, "B 2p": 7, "H 1s": 2, "the rest": 3}, "states_at_the_fermi_level_per_eV_per_atom_of_its_element": {"Pu 6d": 0.026, "Pu 5f": 0.16, "B 2p": 0.008, "H 1s": 0.001}}, "ground_state": {"method": "r²SCAN", "program": "our DFT code", "energy_above_hull_meV_per_atom": 48, "magnetic_order": "ferromagnetic", "kind_of_order_is_decided_in_this_method": false}, "notes_on_the_results": {"notes": ["Within 1.5 eV of the Fermi level the density of states, per eV and atom and averaged over about 0.1 eV, is highest (0.92) at −0.45 eV. It stays above half of that from −0.58 to −0.18 eV. Unaveraged, it is under 0.002, as in a gap or a very light band, from about −1.18 to −0.82 eV.", "The remaining notes are on the crystal's structure and ground state.", "The magnetic order is undecided, since the lowest states are too close to rank with confidence.", "The gap depends on the order: in r²SCAN and on the same k-points, another state, with opposed spins and no net moment, has a gap of 0.31 eV.", "The ground state's bands, in r²SCAN, touch or overlap only slightly, and that functional can close a real gap.", "Spin–orbit coupling takes the ground state's density of states at the Fermi level from 0.02 to 0.12 per eV per atom."]}, "run_times": {"this_property": ["Our DFT code, r²SCAN single point with density of states (11 atoms, 9×9×9 k-mesh, 17×17×17 k-mesh for the density of states, spin-polarised): 36 s on 16 vCPUs (Intel Xeon)."]}}